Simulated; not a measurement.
{"material": "amorphous SiO₂/largely crystalline HfO₂ with an oxide layer of 50% Nd and 50% U, at 3.6×10¹⁴ cations/cm²", "family": "thinner and thicker dipole layers between amorphous silica and largely crystalline hafnia", "design": {"dopant": "U", "codopant": "Nd", "share": 50, "cations": 4}, "added_cations_1e14_per_cm2": {"Nd": 1.81, "U": 1.81}, "method": "Learned potentials made this structure. NEP89 quenched the two films, and PET-MAD relaxed them, and then, with every mass set to 25 u, melted the middle of the stack at 5000 K, held it at 3200 K for 4.5 ps, cooled it to 1400 K in 9 ps and then to 100 K, and relaxed it. r²SCAN in our DFT code at 500 eV (PAW, Γ point, dipole correction) then relaxed it for up to 12 steps, towards 0.12 eV/Å. Atoms tagged 0 stayed where the potentials put them, and those tagged 2 moved as one body. The undoped stacks' and crystalline oxides' values were calculated beforehand in our DFT code, with the same PAW files. A threshold shift is the vacuum step of a blank, which is the same stack with a layer of HfO₂, less this stack's. The learned potential is poor for open 4f shells, so it melted La in place of Nd, and only the DFT relaxation tells the two apart. There Nd is trivalent, with its 4f electrons held in the core, so their levels are left out of the gap. The blank's layer has as many cations as this one. What HSE06 adds to the blank is taken from a blank with eight. No cell was tested for whether bonds still join the silica to the hafnia.", "check_against_measurements": "At this dose the method failed its check. With La, Al and Y, mean shifts from the blank were 0.165 V off, where predicting no shift gives 0.166, though the three came out in the measured order. From the stack with no layer, which wasn't the check's zero, they were 0.05 V off. The measured values were interpolated or scaled from other doses, and the other elements and quantities are unchecked at this one. No measured shift was compared for Nd. No measured shift was compared for U.", "limits": "There is no silicon channel, gate metal or fixed charge, and the layer was put at the interface by hand. The potentials have no explicit long-range electrostatics. PET-MAD's energies favour large dipoles more than r²SCAN's do, so it probably exaggerates differences between layers. The slab's free faces can set its gap. The melt's height is fixed by an assumed volume for each oxide, which the added thickness mostly repeats.", "note": "This is one small glass. Its step scatters from glass to glass by 0.6 to 1.2 V, depending on the layer, so only the mean of many is a prediction. A state's shares are as our DFT code divides it among the atoms, and another division would give other shares.", "caution": "Some of these results are doubtful; see the notes after them.", "zero_of_the_shifts": "The blank only adds HfO₂ to HfO₂, which should shift nothing, yet its vacuum step lies 0.21 ± 0.05 V from that of the stack with no layer, for an unknown cause. So the zero of these shifts is unsure by about that much, and those from the blank were mostly more negative than the measured ones.", "threshold_shift_of_all_cells_V": {"mean": -0.228, "standard_error": 0.063, "cells": 125, "mean_from_the_stack_with_no_layer": -0.016}, "r2SCAN": {"vacuum_step_hafnia_less_silica_eV": 0.179, "slab_gap_eV": 0.417, "highest_filled_state_shares": {"O": 0.94, "Si": 0.0, "Hf": 0.05, "U": 0.0, "Nd": 0.0}, "lowest_empty_state_shares": {"O": 0.13, "Si": 0.01, "Hf": 0.0, "U": 0.87, "Nd": 0.0}, "threshold_shift_V": -1.138, "largest_force_left_eV_per_angstrom": 0.297, "dopants": {"Nd": {"effective_coordination_number": 5.08, "oxygen_bond_angstrom": 2.365, "share_of_its_oxygens_on_Si": 0.3, "share_of_its_oxygens_on_Hf": 0.7}, "U": {"effective_coordination_number": 4.51, "oxygen_bond_angstrom": 2.025, "share_of_its_oxygens_on_Si": 0.5, "share_of_its_oxygens_on_Hf": 0.4}}, "Si_O_Si_bridges": 41, "oxygens_on_one_Si": 14, "O_O_bonds": 0}, "structure_from_the_learned_potentials": {"cell_angstrom": [10.5, 10.5, 28.0], "elements": "O O O Si O O Si Si O O O O O O Si O O Si Si O O O Si O O Si Si Si Si O O O Si Si O O O O O O O O O Si O Si O O O O O O Si Si Si O Si O Si O Si O O Si O Si Si O O O O O O O Hf O O O Hf O O O Hf O O O O Hf Hf Hf O Hf Hf Hf O Hf Hf O Hf O Hf Hf O O O Hf Hf O O O O O Hf O O O Hf O O O Hf Hf O Hf O Hf Hf O O O O O O O O O Hf O O O O O O O O U O O O O Nd O O O Nd U O", "tags": "0010101110110011100001100000111101010111100011001100110001111111000011002121222112111212221121211121112122122111121222122221211111122211222212121111111111111", "positions_angstrom": [[1.993, 1.491, 8.698], [4.124, 2.274, 7.301], [1.239, 10.416, 11.321], [9.264, 4.665, 5.777], [8.569, 8.516, 9.424], [5.684, 2.677, 5.27], [4.785, 10.094, 9.395], [3.562, 4.153, 11.024], [8.858, 0.13, 10.548], [8.797, 4.752, 7.331], [4.603, 1.147, 14.842], [0.825, 5.747, 9.513], [2.145, 7.383, 7.761], [10.11, 0.345, 8.453], [6.322, 5.379, 10.335], [5.216, 5.287, 15.174], [3.385, 3.632, 9.514], [0.971, 0.713, 7.69], [4.201, 2.12, 5.695], [4.209, 0.537, 5.333], [8.827, 8.846, 5.786], [3.925, 2.856, 11.918], [8.768, 10.132, 8.998], [0.707, 1.694, 6.408], [6.186, 9.282, 5.766], [2.077, 8.446, 6.528], [9.853, 7.606, 6.096], [4.667, 9.713, 6.154], [4.671, 1.423, 11.714], [0.092, 6.823, 11.766], [7.558, 4.982, 11.359], [6.585, 4.632, 8.918], [0.854, 7.152, 8.726], [8.65, 3.728, 11.247], [7.365, 2.613, 7.4], [4.882, 5.104, 10.999], [4.688, 10.034, 7.742], [3.491, 9.379, 10.097], [5.392, 7.91, 15.087], [0.743, 8.398, 9.744], [3.64, 0.294, 12.31], [10.065, 7.369, 7.722], [2.804, 2.816, 5.122], [7.881, 3.848, 8.318], [4.827, 1.092, 10.096], [7.343, 1.796, 13.463], [1.689, 9.894, 7.133], [1.978, 3.761, 7.399], [10.14, 4.315, 11.526], [6.434, 6.938, 10.031], [3.549, 8.567, 5.853], [7.71, 10.076, 7.79], [2.704, 9.699, 11.507], [0.734, 5.472, 11.125], [2.926, 2.761, 8.268], [8.186, 3.61, 5.103], [1.425, 3.113, 6.014], [6.147, 9.426, 10.0], [4.448, 6.649, 15.607], [7.989, 8.194, 11.804], [7.226, 8.284, 10.381], [8.262, 2.763, 12.47], [6.083, 1.424, 12.479], [6.744, 8.186, 15.97], [9.304, 6.249, 5.36], [7.235, 2.443, 5.778], [7.643, 9.903, 6.179], [7.726, 0.898, 5.487], [8.612, 3.265, 9.674], [2.228, 4.936, 11.55], [0.268, 4.088, 5.443], [0.856, 7.983, 5.545], [8.294, 4.824, 22.844], [1.77, 7.879, 18.873], [1.75, 3.071, 22.468], [9.746, 3.035, 17.086], [8.292, 1.325, 22.84], [0.278, 10.072, 21.083], [9.665, 8.322, 21.369], [4.091, 10.49, 17.064], [7.208, 4.308, 17.848], [0.276, 3.074, 21.081], [3.219, 9.911, 18.758], [8.231, 0.527, 13.887], [8.271, 4.901, 15.022], [3.001, 10.079, 20.885], [6.77, 8.434, 19.089], [1.751, 10.072, 22.47], [1.751, 6.571, 22.464], [7.001, 6.572, 22.472], [2.336, 8.386, 12.362], [8.559, 3.217, 18.723], [4.417, 8.324, 21.366], [0.261, 8.457, 17.704], [3.045, 8.324, 22.836], [7.916, 9.92, 18.751], [5.582, 6.814, 18.653], [6.833, 6.934, 16.998], [6.997, 3.072, 22.469], [10.213, 9.001, 13.357], [6.683, 4.243, 15.946], [1.206, 5.968, 19.088], [0.602, 1.323, 22.896], [2.54, 9.674, 14.831], [3.045, 4.822, 22.834], [9.664, 1.322, 21.369], [9.386, 9.911, 15.08], [5.854, 8.326, 22.897], [5.527, 3.071, 21.078], [0.397, 6.139, 14.311], [9.34, 10.105, 17.131], [0.267, 6.399, 17.404], [5.711, 1.03, 16.623], [3.003, 6.574, 20.88], [2.068, 2.158, 17.297], [5.529, 6.574, 21.082], [4.412, 1.322, 21.369], [0.604, 4.825, 22.894], [4.227, 6.746, 17.198], [8.252, 10.073, 20.885], [7.0, 10.072, 22.468], [9.663, 4.823, 21.369], [8.295, 8.322, 22.842], [3.636, 3.193, 18.489], [0.604, 8.32, 22.895], [0.256, 1.305, 17.46], [1.553, 7.797, 14.178], [1.38, 10.179, 18.008], [2.176, 4.6, 18.102], [9.616, 1.376, 19.205], [7.12, 1.307, 18.168], [8.251, 6.572, 20.886], [0.279, 6.572, 21.075], [5.852, 4.822, 22.893], [4.975, 2.909, 17.033], [9.884, 4.724, 19.317], [4.416, 4.822, 21.364], [5.851, 1.322, 22.895], [2.998, 3.068, 20.881], [3.043, 1.324, 22.844], [2.976, 6.69, 14.934], [8.249, 3.076, 20.884], [6.861, 2.432, 14.917], [5.531, 10.073, 21.076], [4.637, 4.868, 19.254], [10.148, 9.046, 11.351], [4.011, 1.302, 19.283], [4.317, 8.317, 19.291], [6.77, 9.692, 16.627], [8.088, 8.231, 15.028], [8.729, 6.446, 13.56], [2.292, 2.859, 14.709], [0.38, 0.862, 15.412], [0.371, 8.54, 15.674], [0.787, 4.564, 15.989], [2.65, 1.052, 15.056], [9.489, 8.549, 19.221]]}, "structure_after_r2SCAN": {"cell_angstrom": [10.5, 10.5, 28.0], "elements": "O O O Si O O Si Si O O O O O O Si O O Si Si O O O Si O O Si Si Si Si O O O Si Si O O O O O O O O O Si O Si O O O O O O Si Si Si O Si O Si O Si O O Si O Si Si O O O O O O O Hf O O O Hf O O O Hf O O O O Hf Hf Hf O Hf Hf Hf O Hf Hf O Hf O Hf Hf O O O Hf Hf O O O O O Hf O O O Hf O O O Hf Hf O Hf O Hf Hf O O O O O O O O O Hf O O O O O O O O U O O O O Nd O O O Nd U O", "tags": "0010101110110011100001100000111101010111100011001100110001111111000011002121222112111212221121211121112122122111121222122221211111122211222212121111111111111", "positions_angstrom": [[1.993, 1.491, 8.698], [4.124, 2.274, 7.301], [1.258, 10.389, 11.327], [9.264, 4.665, 5.777], [8.592, 8.508, 9.416], [5.684, 2.677, 5.27], [4.808, 10.084, 9.39], [3.612, 4.131, 11.024], [8.86, 0.106, 10.544], [8.797, 4.752, 7.331], [4.444, 1.348, 14.848], [0.862, 5.74, 9.487], [2.145, 7.383, 7.761], [10.11, 0.345, 8.453], [6.362, 5.372, 10.343], [5.268, 5.257, 15.22], [3.406, 3.611, 9.517], [0.971, 0.713, 7.69], [4.201, 2.12, 5.695], [4.209, 0.537, 5.333], [8.827, 8.846, 5.786], [3.995, 2.835, 11.909], [8.776, 10.123, 8.991], [0.707, 1.694, 6.408], [6.186, 9.282, 5.766], [2.077, 8.446, 6.528], [9.853, 7.606, 6.096], [4.667, 9.713, 6.154], [4.724, 1.398, 11.693], [0.128, 6.809, 11.712], [7.621, 4.973, 11.332], [6.596, 4.632, 8.918], [0.854, 7.152, 8.726], [8.701, 3.711, 11.204], [7.365, 2.613, 7.4], [4.926, 5.087, 10.998], [4.688, 10.034, 7.742], [3.512, 9.369, 10.084], [5.503, 7.881, 14.891], [0.727, 8.404, 9.747], [3.662, 0.291, 12.281], [10.065, 7.369, 7.722], [2.804, 2.816, 5.122], [7.881, 3.848, 8.318], [4.864, 1.083, 10.071], [7.453, 1.693, 13.362], [1.689, 9.894, 7.133], [1.978, 3.761, 7.399], [10.184, 4.312, 11.497], [6.47, 6.934, 10.054], [3.549, 8.567, 5.853], [7.71, 10.076, 7.79], [2.739, 9.673, 11.503], [0.791, 5.455, 11.099], [2.926, 2.761, 8.268], [8.186, 3.61, 5.103], [1.425, 3.113, 6.014], [6.173, 9.411, 9.996], [4.587, 6.68, 15.579], [8.062, 8.173, 11.8], [7.259, 8.278, 10.392], [8.301, 2.708, 12.368], [6.137, 1.335, 12.439], [6.911, 8.197, 15.658], [9.304, 6.249, 5.36], [7.235, 2.443, 5.778], [7.643, 9.903, 6.179], [7.726, 0.898, 5.487], [8.661, 3.262, 9.632], [2.277, 4.926, 11.526], [0.268, 4.088, 5.443], [0.856, 7.983, 5.545], [8.59, 4.962, 22.786], [2.113, 8.139, 18.824], [2.046, 3.21, 22.41], [10.094, 3.264, 17.006], [8.588, 1.463, 22.782], [0.574, 10.211, 21.025], [9.961, 8.46, 21.312], [4.489, 10.234, 17.071], [7.509, 4.367, 17.693], [0.572, 3.212, 21.023], [3.439, 9.948, 18.704], [8.414, 0.433, 13.601], [8.21, 4.737, 14.754], [3.297, 10.218, 20.827], [7.061, 8.582, 18.852], [2.047, 10.211, 22.412], [2.047, 6.709, 22.406], [7.297, 6.71, 22.414], [2.368, 8.352, 12.334], [8.963, 3.519, 18.657], [4.713, 8.462, 21.309], [0.53, 8.623, 17.66], [3.341, 8.462, 22.778], [8.202, 10.069, 18.787], [5.848, 6.971, 18.552], [6.994, 7.09, 16.825], [7.294, 3.21, 22.411], [10.326, 9.045, 13.303], [6.758, 4.134, 15.87], [1.613, 6.187, 19.07], [0.898, 1.461, 22.838], [2.55, 9.794, 14.736], [3.341, 4.96, 22.777], [9.96, 1.461, 21.311], [9.278, 9.89, 15.094], [6.15, 8.464, 22.839], [5.823, 3.209, 21.021], [0.547, 6.175, 14.304], [9.515, 10.208, 17.117], [0.711, 6.579, 17.372], [5.86, 0.971, 16.494], [3.299, 6.712, 20.823], [2.236, 2.304, 16.944], [5.825, 6.712, 21.024], [4.708, 1.46, 21.311], [0.9, 4.963, 22.836], [4.422, 6.878, 17.167], [8.548, 10.211, 20.828], [7.296, 10.211, 22.411], [9.959, 4.961, 21.311], [8.591, 8.461, 22.784], [3.947, 3.307, 18.442], [0.9, 8.458, 22.837], [0.422, 1.422, 17.307], [1.653, 7.859, 14.237], [1.63, 10.375, 17.849], [2.456, 4.68, 18.116], [9.814, 1.576, 19.086], [7.181, 1.137, 18.002], [8.547, 6.711, 20.828], [0.575, 6.71, 21.017], [6.149, 4.96, 22.836], [5.227, 2.918, 16.96], [10.215, 4.947, 19.252], [4.712, 4.96, 21.307], [6.147, 1.46, 22.837], [3.294, 3.206, 20.824], [3.34, 1.462, 22.787], [3.075, 6.729, 14.985], [8.545, 3.214, 20.827], [6.986, 2.246, 14.844], [5.827, 10.212, 21.018], [4.951, 4.954, 19.17], [10.163, 9.036, 11.39], [4.183, 1.414, 19.177], [4.622, 8.413, 19.267], [7.13, 9.822, 15.902], [8.27, 8.042, 14.745], [8.928, 6.284, 13.477], [2.11, 3.027, 14.358], [0.368, 0.921, 15.282], [0.368, 8.614, 15.618], [1.252, 4.64, 16.019], [2.521, 1.22, 14.787], [9.806, 8.654, 19.187]]}, "notes_on_the_results": {"known_limit": "Where our DFT code holds a lanthanide's 4f shell in the core, it uses pslibrary's PAW files with an added f projector. That projector was set by agreement with VASP, so a repeat in VASP isn't wholly independent. "}, "run_times": ["melt and quench of 2 cells with the learned potential PET-MAD, 64 runs (157 atoms): 1,991 to 5,179 s each on 4 vCPUs (AMD EPYC, Intel Xeon).", "r²SCAN relaxation in our DFT code, 126 runs (157 atoms): 367 to 2,082 s each on 16 vCPUs (AMD EPYC, Intel Xeon).", "HSE06 single point in our DFT code, 4 runs (157 atoms): 545 to 947 s each on 16 vCPUs (AMD EPYC)."]}